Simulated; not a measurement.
{"series": "The ions of Zr(OH)X2, in the gas", "what_changes": "the ligand X", "about": "These values are gathered from the members' own records, and the series may have further members that aren't given here. A pair of members is compared in the methods that have both. The methods disagree on it if two put it in opposite orders, each by more than any stated margin, and it's otherwise too close to tell if one is within that margin. Signs are counted likewise. A percentage is null where the mean size is within the margin. Agreement between methods doesn't show that they're right.", "quantities": [{"quantity": "the vertical ionisation energy, in eV", "methods_and_checks": ["Single points in PySCF, in a triple-zeta basis with diffuse functions (quadruple zeta for CCSD(T)), on ωB97X-D3(BJ) structures, with a shared spin–orbit shift and, unless the value is vertical, zero-point energy. A member may never have been made. The check that follows covers only the members that are marked as within it. On 24 measured vertical ionisation energies of transition metals' compounds (d⁰ and d¹⁰ halides and oxides, metallocenes and two carbonyls), ωB97M-V is off by a mean of 0.22 eV (2.3%), which passes the limit of 5% that was set beforehand, as do its trends."], "members": [{"member": "ZrF2(OH) (X = F)", "ωB97M-V": 7.56, "PBE0-D3(BJ)": 7.63, "r²SCAN-D4": 7.58, "B2GP-PLYP-D3(BJ)": 7.59, "CCSD(T)": 7.6}, {"member": "ZrCl2(OH) (X = Cl)", "ωB97M-V": 7.6, "PBE0-D3(BJ)": 7.61, "r²SCAN-D4": 7.56, "B2GP-PLYP-D3(BJ)": 7.58, "CCSD(T)": 7.62}, {"member": "Zr(NMe2)2(OH) (X = NMe2, dimethylamido)", "ωB97M-V": 5.59, "PBE0-D3(BJ)": 5.59, "r²SCAN-D4": 5.59, "B2GP-PLYP-D3(BJ)": 5.52}], "agreement": {"margin": 0.05, "all methods": {"on_each_member's_sign": {"agree": 3, "disagree": 0}, "on_each_pair's_order": {"agree": 2, "disagree": 0, "too_close_to_tell": 1}}, "PBE0-D3(BJ) against ωB97M-V": {"on_each_member's_sign": {"agree": 3, "disagree": 0}, "on_each_pair's_order": {"agree": 2, "disagree": 0, "too_close_to_tell": 1}, "mean_difference": 0.0267, "mean_absolute_difference_as_percent_of_the_mean_size": 0.4, "mean_absolute_difference_in_changes_between_members_as_percent_of_their_mean_size": 3.5}, "r²SCAN-D4 against ωB97M-V": {"on_each_member's_sign": {"agree": 3, "disagree": 0}, "on_each_pair's_order": {"agree": 2, "disagree": 0, "too_close_to_tell": 1}, "mean_difference": -0.00667, "mean_absolute_difference_as_percent_of_the_mean_size": 0.3, "mean_absolute_difference_in_changes_between_members_as_percent_of_their_mean_size": 3.0}, "B2GP-PLYP-D3(BJ) against ωB97M-V": {"on_each_member's_sign": {"agree": 3, "disagree": 0}, "on_each_pair's_order": {"agree": 2, "disagree": 0, "too_close_to_tell": 1}, "mean_difference": -0.02, "mean_absolute_difference_as_percent_of_the_mean_size": 0.6, "mean_absolute_difference_in_changes_between_members_as_percent_of_their_mean_size": 5.0}, "CCSD(T) against ωB97M-V": {"on_each_member's_sign": {"agree": 2, "disagree": 0}, "on_each_pair's_order": {"agree": 0, "disagree": 0, "too_close_to_tell": 1}, "mean_difference": 0.03, "mean_absolute_difference_as_percent_of_the_mean_size": 0.4, "mean_absolute_difference_in_changes_between_members_as_percent_of_their_mean_size": null}}}, {"quantity": "the adiabatic ionisation energy, in eV", "methods_and_checks": ["Single points in PySCF, in a triple-zeta basis with diffuse functions (quadruple zeta for CCSD(T)), on ωB97X-D3(BJ) structures, with a shared spin–orbit shift and, unless the value is vertical, zero-point energy. A member may never have been made. Each ion has the lowest form that any start reached. Other isomers weren't searched for, and may lie lower. The check that follows covers only the members that are marked as within it. On 23 measured adiabatic ionisation energies of transition metals' compounds (small oxides, carbonyls, Cp compounds and three monofluorides), ωB97M-V is off by a mean of 0.22 eV (2.9%), which passes the limit of 5% that was set beforehand, as do its trends."], "members": [{"member": "ZrF2(OH) (X = F)", "ωB97M-V": 7.31, "PBE0-D3(BJ)": 7.33, "r²SCAN-D4": 7.29, "B2GP-PLYP-D3(BJ)": 7.35, "CCSD(T)": 7.37}, {"member": "ZrCl2(OH) (X = Cl)", "ωB97M-V": 7.4, "PBE0-D3(BJ)": 7.35, "r²SCAN-D4": 7.32, "B2GP-PLYP-D3(BJ)": 7.38, "CCSD(T)": 7.43}, {"member": "Zr(NMe2)2(OH) (X = NMe2, dimethylamido)", "ωB97M-V": 5.49, "PBE0-D3(BJ)": 5.49, "r²SCAN-D4": 5.49, "B2GP-PLYP-D3(BJ)": 5.43}], "agreement": {"margin": 0.05, "all methods": {"on_each_member's_sign": {"agree": 3, "disagree": 0}, "on_each_pair's_order": {"agree": 2, "disagree": 0, "too_close_to_tell": 1}}, "PBE0-D3(BJ) against ωB97M-V": {"on_each_member's_sign": {"agree": 3, "disagree": 0}, "on_each_pair's_order": {"agree": 2, "disagree": 0, "too_close_to_tell": 1}, "mean_difference": -0.01, "mean_absolute_difference_as_percent_of_the_mean_size": 0.3, "mean_absolute_difference_in_changes_between_members_as_percent_of_their_mean_size": 3.7}, "r²SCAN-D4 against ωB97M-V": {"on_each_member's_sign": {"agree": 3, "disagree": 0}, "on_each_pair's_order": {"agree": 2, "disagree": 0, "too_close_to_tell": 1}, "mean_difference": -0.0333, "mean_absolute_difference_as_percent_of_the_mean_size": 0.5, "mean_absolute_difference_in_changes_between_members_as_percent_of_their_mean_size": 4.2}, "B2GP-PLYP-D3(BJ) against ωB97M-V": {"on_each_member's_sign": {"agree": 3, "disagree": 0}, "on_each_pair's_order": {"agree": 2, "disagree": 0, "too_close_to_tell": 1}, "mean_difference": -0.0133, "mean_absolute_difference_as_percent_of_the_mean_size": 0.6, "mean_absolute_difference_in_changes_between_members_as_percent_of_their_mean_size": 5.2}, "CCSD(T) against ωB97M-V": {"on_each_member's_sign": {"agree": 2, "disagree": 0}, "on_each_pair's_order": {"agree": 1, "disagree": 0}, "mean_difference": 0.045, "mean_absolute_difference_as_percent_of_the_mean_size": 0.6, "mean_absolute_difference_in_changes_between_members_as_percent_of_their_mean_size": 33.3}}}, {"quantity": "the adiabatic electron affinity, in eV", "methods_and_checks": ["Single points in PySCF, in a triple-zeta basis with diffuse functions (quadruple zeta for CCSD(T)), on ωB97X-D3(BJ) structures, with a shared spin–orbit shift and, unless the value is vertical, zero-point energy. A member may never have been made. Each ion has the lowest form that any start reached. Other isomers weren't searched for, and may lie lower. The check that follows covers only the members that are marked as within it. On 36 measured adiabatic electron affinities of transition metals' compounds (mostly oxides and carbonyls, with only two halides), ωB97M-V is off by a mean of 0.20 eV (9.8%), which passes the limit of 12% that was set beforehand, as do its trends."], "members": [{"member": "ZrF2(OH) (X = F)", "ωB97M-V": 0.72, "PBE0-D3(BJ)": 0.65, "r²SCAN-D4": 0.6, "B2GP-PLYP-D3(BJ)": 0.75, "CCSD(T)": 0.85}, {"member": "ZrCl2(OH) (X = Cl)", "ωB97M-V": 1.0, "PBE0-D3(BJ)": 0.87, "r²SCAN-D4": 0.82, "B2GP-PLYP-D3(BJ)": 0.98, "CCSD(T)": 1.09}, {"member": "Zr(NMe2)2(OH) (X = NMe2, dimethylamido)", "ωB97M-V": 0.15, "PBE0-D3(BJ)": 0.12, "r²SCAN-D4": 0.12, "B2GP-PLYP-D3(BJ)": 0.23}], "agreement": {"margin": 0.05, "all methods": {"on_each_member's_sign": {"agree": 3, "disagree": 0}, "on_each_pair's_order": {"agree": 3, "disagree": 0}}, "PBE0-D3(BJ) against ωB97M-V": {"on_each_member's_sign": {"agree": 3, "disagree": 0}, "on_each_pair's_order": {"agree": 3, "disagree": 0}, "mean_difference": -0.0767, "mean_absolute_difference_as_percent_of_the_mean_size": 12.3, "mean_absolute_difference_in_changes_between_members_as_percent_of_their_mean_size": 11.8}, "r²SCAN-D4 against ωB97M-V": {"on_each_member's_sign": {"agree": 3, "disagree": 0}, "on_each_pair's_order": {"agree": 3, "disagree": 0}, "mean_difference": -0.11, "mean_absolute_difference_as_percent_of_the_mean_size": 17.6, "mean_absolute_difference_in_changes_between_members_as_percent_of_their_mean_size": 17.6}, "B2GP-PLYP-D3(BJ) against ωB97M-V": {"on_each_member's_sign": {"agree": 3, "disagree": 0}, "on_each_pair's_order": {"agree": 3, "disagree": 0}, "mean_difference": 0.03, "mean_absolute_difference_as_percent_of_the_mean_size": 7.0, "mean_absolute_difference_in_changes_between_members_as_percent_of_their_mean_size": 11.8}, "CCSD(T) against ωB97M-V": {"on_each_member's_sign": {"agree": 2, "disagree": 0}, "on_each_pair's_order": {"agree": 1, "disagree": 0}, "mean_difference": 0.11, "mean_absolute_difference_as_percent_of_the_mean_size": 12.8, "mean_absolute_difference_in_changes_between_members_as_percent_of_their_mean_size": 14.3}}}, {"quantity": "the peak of the total cross section for ionisation by electrons, in Å²", "methods_and_checks": ["The binary-encounter-Bethe (BEB) model, on PySCF's Hartree–Fock orbitals with its threshold moved to DFT's ionisation energy, or on G₀W₀'s levels from ωB97X-D3(BJ). Both have core potentials beyond Ne. On 1 measured peak cross section of a transition metal's compound, BEB on Hartree–Fock's levels is off by 0.30 Å² (2.0%), but that is too few to judge."], "members": [{"member": "ZrF2(OH) (X = F)", "BEB on Hartree–Fock's levels": 7.54, "BEB on G₀W₀'s levels": 8.96}, {"member": "ZrCl2(OH) (X = Cl)", "BEB on Hartree–Fock's levels": 12.1, "BEB on G₀W₀'s levels": 13.7}, {"member": "Zr(NMe2)2(OH) (X = NMe2, dimethylamido)", "BEB on Hartree–Fock's levels": 22.2, "BEB on G₀W₀'s levels": 25.6}], "agreement": {"BEB on G₀W₀'s levels against BEB on Hartree–Fock's levels": {"on_each_member's_sign": {"agree": 3, "disagree": 0}, "on_each_pair's_order": {"agree": 3, "disagree": 0}, "mean_difference": 2.14, "mean_absolute_difference_as_percent_of_the_mean_size": 15.3, "mean_absolute_difference_in_changes_between_members_as_percent_of_their_mean_size": 13.5}}}, {"quantity": "the mean static electronic polarisability, in Å³", "methods_and_checks": ["ωB97M-V without its VV10 term, in PySCF, with all electrons in x2c-TZVPPall and diffuse functions. The polarisability is the electronic part alone, from the dipole in small static fields. The check that follows covers only the members that are marked as within it. On 16 measured polarisabilities (of hydrides, halides, three metallocenes and OsO4), ωB97M-V is off by a mean of 0.31 Å³ (3.6%), which passes the limit of 6% that was set beforehand, as do its trends."], "members": [{"member": "ZrF2(OH) (X = F)", "ωB97M-V": 7.57}, {"member": "ZrCl2(OH) (X = Cl)", "ωB97M-V": 11.5}, {"member": "Zr(NMe2)2(OH) (X = NMe2, dimethylamido)", "ωB97M-V": 19.8}]}]}